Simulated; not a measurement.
{"formula": "MgHgZn2Se4", "space_group": "I-42m", "property": "surface energy and band edges", "of": {"face": "(1 0 2)", "termination": "MgHgZn2Se4, with MgHgZn2Se4 at 2.07 Å beneath it as cut"}, "method": {"name": "r²SCAN+rVV10 on a slab, with HSE06 for the band edges that are marked so", "program": "dft", "known_error": "In our tests on ten faces, ionisation energies were on average 0.4 eV off in HSE06 and 0.8 in r²SCAN, and up to 1.1 and 1.7 too low (MgO), and seven faces' affinities 0.3 and 0.4 eV off on average, and up to 0.9 and 1.2; the surface energy is untested."}, "notes": ["The cut breaks 4.2 Zn–Se (2.46 Å), 2.1 Hg–Se (2.65 Å) and 2.1 Mg–Se (2.55 Å) bonds per nm², for the two new faces together.", "The slab is bare and stoichiometric. A learned potential (PET-OMat) chose its cut and starting positions, from which r²SCAN+rVV10 relaxed it, with its middle held. A reconstruction may have been missed.", "The remaining notes are on the crystal's structure and ground state.", "The gap in r²SCAN+rVV10 is typically 20 to 30% too narrow, by our tests.", "With spin–orbit coupling a gap in r²SCAN+rVV10 is usually too narrow, so it needn't be nearer the real one than the gap without."], "values": {"surface_energy_J_per_m2": 0.49, "ionisation_energy_eV": 5.97, "electron_affinity_eV": 4.52, "ionisation_energy_hse06_eV": 6.27, "electron_affinity_hse06_eV": 4.29, "gap_at_face_eV": 1.45, "tensile_surface_stress_averaged_over_directions_N_per_m": 0.3, "outer_atoms_move_out_from_slab_middle_A": {"Se": 0.17, "Mg": -0.42, "Zn": -0.54, "Hg": -0.48}}, "structure": {"cell": {"a": 5.789, "c": 11.845}, "sites": [["Mg", "2a", 0, 0, 0], ["Hg", "2b", 0, 0, 0.5], ["Zn", "4d", 0, 0.5, 0.25], ["Se", "8i", 0.2421, 0.2421, 0.1352]], "relaxed_in": "r²SCAN+rVV10", "starting_structure": "a calculated one from the Alexandria database", "slab": {"atoms": 64, "thickness_A": 16.6, "surface_cell": {"a": 5.79, "b": 16.56, "gamma": 90.0}}}, "ground_state": {"method": "r²SCAN+rVV10", "program": "dft", "energy_above_hull_meV_per_atom": 29, "magnetic_order": "none"}, "notes_on_the_results": {"notes": ["The values leave out spin–orbit coupling, which takes the crystal's gap from 1.45 to 1.34 eV, and can move both band edges."]}, "run_times": {"this_property": ["The learned potential PET-OMat, first guess at the structure, which DFT may not use (8 atoms): 8 s on 4 vCPUs (AMD EPYC).", "The learned potential PET-OMat, screening and relaxations of candidate slabs, 3 runs (at most 128 atoms): from 45 s (1 face) to 6.7 min (13 faces) on 16 vCPUs (AMD EPYC), summing to 8.4 min.", "r²SCAN+rVV10 relaxation in a fixed cell, 6 runs (cell with vacuum): from 14 s (32 atoms, 9 k-points, 2 steps) to 53 s (40 atoms, 9 k-points, 5 steps) on 16 vCPUs (AMD EPYC), summing to 3.3 min.", "r²SCAN+rVV10 single point, 6 runs (cell with vacuum): from 19 s (40 atoms, 3 k-points) to 73 s (64 atoms, 8 k-points) on 16 vCPUs (AMD EPYC), summing to 3.6 min.", "r²SCAN+rVV10 single point, 7 runs: from 10 s (8 atoms, 54 k-points) to 47 s (24 atoms, 16 k-points, cell with vacuum) on 4 vCPUs (AMD EPYC), summing to 3.0 min.", "r²SCAN+rVV10 single point with band energies, 3 runs (cell with vacuum): from 50 s (40 atoms, 9 k-points, bands at 13 k-points) to 3.7 min (64 atoms, 8 k-points, bands at 18 k-points) on 16 vCPUs (AMD EPYC), summing to 5.5 min.", "r²SCAN+rVV10 single point with band energies, 2 runs (8 atoms, bands at 1 k-point): 8 s (32 k-points) and 9 s (75 k-points) on 4 vCPUs (AMD EPYC).", "HSE06 single point (8 atoms, 75 k-points): 18 s on 16 vCPUs (AMD EPYC).", "HSE06 single point, 3 runs (cell with vacuum): from 4.1 min (24 atoms, 9 k-points) to 54 min (40 atoms, 3 k-points) on 16 vCPUs (AMD EPYC), summing to 62 min.", "Together these used 22 vCPU-hours.", "These runs were for 3 cuts of its faces together."]}}